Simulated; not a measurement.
{"material": "ScPt on GaSb(110)", "family": "metallic compounds on III–V and II–VI semiconductors", "design": {"semiconductor": "GaSb", "face": "(110)", "contact": "ScPt"}, "name": "ScPt on GaSb(110)", "semiconductor": "GaSb", "semiconductor_face": "(110)", "contact": "ScPt", "contact_structure": "relaxed from COD 1523662", "contact_space_group": "Pm-3m", "spin": "none, so any magnetic order is left out", "terminating_element": null, "segregated_element": null, "method": "Periodic cells of alternating semiconductor and contact, each with two interfaces and its own orientation of the contact, which takes the strain. The learned potential PET-MAD chose each cell's endings and arrangement. Our DFT code then relaxed all but the semiconductor's middle in r²SCAN (PAW, 480 eV). A barrier joins r²SCAN's Fermi level to the bulk's HSE06 band edges through the electrostatic potential in that middle, with spin–orbit coupling in the valence edge. It and the interface energy are means of the cell's two interfaces. The interface energy is against the bulk semiconductor and the strained contact, whose strain energy is the learned potential's, at the chemical potentials given, which are in the middle of any range that is left free, and against the pure element for any added atoms. That with no reservoir has each cell at the potentials that favour it least, of those that the two crystals allow. A relaxation has settled once its forces are under 0.12 eV/Å and the next step promises under 0.03 eV, or once they are under 0.35 eV/Å and two steps have gained under 0.03 eV.", "check_against_measurements": {"summary": "This method failed its comparison with measurements on such contacts. Against 47 published barriers of cleanly laid contacts on III–V crystals, nearly all pure metals and two on an antimony-covered face, it was 0.30 eV off (root mean square), and 0.19 eV too low on average. The difference between two contacts on one crystal was 0.22 eV off, which is worse than the 0.17 eV of predicting none, though the difference between two semiconductors under one metal did beat that. These compounds, the ordered alloys and interface energies are unchecked. So these values are this method's, and aren't known to be a real contact's.", "properties": {}}, "notes": ["every interface is clean and at 0 K; the search lets the outer 3 to 4 Å of each crystal mix, which for a reactive metal can take up most or all of the contact, as that may be only 11 Å thick", "the search is short and can miss the lowest arrangement, and the barriers have no image lowering or band bending", "the k-mesh is shifted to leave out the zone's centre, so states at a band's very edge aren't sampled; a negative barrier means that the Fermi level lies in the band, and its size is rough", "VASP supplied the band edges' small steps from the k-mesh to the true extrema, and the spin–orbit shift"], "caution": "Some of these results are doubtful; see the notes after them.", "electron_barrier_eV": 0.29, "hole_barrier_eV": 0.25, "hse06_band_gap_eV": 0.54, "interface_energy_J_per_m2": 0.38, "interface_energy_with_no_reservoir_J_per_m2": 0.86, "values_are": "means over the cells", "cells_without_a_result": 0, "barrier_standard_error_eV": 0.09, "barrier_standard_error_is": "from these cells' scatter", "chemical_potentials_against_the_elements_eV": {"Ga": -0.23, "Sb": -0.23, "Sc": -1.32, "Pt": -1.32}, "cells": [{"contact_face": "(100)", "contact_strains_percent": [-1.0, -6.7], "area_angstrom2": 79.8, "formula": "Ga33Pt33Sb36Sc39", "electron_barrier_eV": 0.14, "hole_barrier_eV": 0.4, "interface_energy_J_per_m2": 0.64, "k_mesh": [4, 2, 1], "largest_force_eV_per_angstrom": 0.041, "relaxation_settled": true, "thickest_mixed_layer_angstrom": 0.5, "contact_atoms": 72, "contact_atoms_over_3.6_angstrom_from_the_semiconductors": 48, "structure_from_the_learned_potential": {"lattice_angstrom": [[0.0, 6.132, 0.0], [-13.008, 0.0, 0.0], [-2.924, 2.583, 40.566]], "species": ["Pt", "Pt", "Pt", "Pt", "Pt", "Pt", "Pt", "Pt", "Sc", "Sc", "Sc", "Sc", "Sc", "Sc", "Sc", "Sc", "Pt", "Ga", "Ga", "Ga", "Sb", "Sb", "Sb", "Sc", "Sb", "Sb", "Sb", "Ga", "Ga", "Ga", "Ga", "Sb", "Sb", "Sb", "Ga", "Ga", "Sb", "Sb", "Sb", "Ga", "Ga", "Ga", "Sb", "Sb", "Sb", "Ga", "Ga", "Ga", "Sb", "Sb", "Sb", "Ga", "Ga", "Ga", "Sb", "Sb", "Sb", "Ga", "Ga", "Ga", "Sb", "Sb", "Sb", "Ga", "Ga", "Ga", "Sb", "Sb", "Sb", "Ga", "Ga", "Ga", "Ga", "Sb", "Sb", "Ga", "Sb", "Ga", "Ga", "Ga", "Sb", "Sb", "Sb", "Ga", "Sb", "Sb", "Sc", "Sc", "Sc", "Sc", "Sc", "Sc", "Sb", "Pt", "Pt", "Pt", "Pt", "Pt", "Pt", "Pt", "Pt", "Sc", "Sc", "Sc", "Sc", "Sc", "Sc", "Sc", "Sc", "Pt", "Pt", "Pt", "Pt", "Pt", "Pt", "Pt", "Pt", "Sc", "Sc", "Sc", "Sc", "Sc", "Sc", "Sc", "Sc", "Pt", "Pt", "Pt", "Pt", "Pt", "Pt", "Pt", "Pt", "Sc", "Sc", "Sc", "Sc", "Sc", "Sc", "Sc", "Sc"], "cartesian_positions_angstrom": [[0.079, 2.08, -16.181], [-12.948, 5.131, -16.146], [-9.815, 5.143, -16.185], [-6.478, 2.089, -15.988], [-3.201, 5.148, -15.989], [-9.789, 2.078, -16.159], [-3.193, 2.079, -15.999], [-6.453, 5.15, -15.667], [-11.381, 0.506, -14.42], [-1.519, 0.496, -14.354], [-11.375, 3.612, -14.402], [-8.194, 0.587, -14.33], [-1.537, 3.617, -14.327], [-4.785, 0.598, -14.253], [-8.212, 3.622, -14.29], [-4.755, 3.615, -14.202], [-12.962, 2.031, -12.774], [-9.688, 5.204, -12.432], [-3.318, 5.215, -12.388], [-12.858, 5.204, -12.403], [-6.513, 2.078, -12.26], [-10.259, 2.0, -12.153], [-2.666, 1.979, -12.105], [-6.508, 5.146, -11.822], [-12.999, 4.48, -9.838], [-8.707, 4.748, -9.795], [-4.312, 4.738, -9.773], [-6.511, 3.089, -9.73], [-10.754, 3.02, -9.71], [-2.246, 3.031, -9.686], [0.01, 6.056, -7.658], [-6.506, 1.553, -7.596], [-10.848, 1.493, -7.574], [-2.147, 1.489, -7.565], [-8.672, 0.03, -7.555], [-4.333, 0.036, -7.55], [0.0, 4.599, -5.42], [-8.672, 4.599, -5.42], [-4.336, 4.599, -5.42], [-10.84, 3.066, -5.42], [-6.504, 3.066, -5.42], [-2.168, 3.066, -5.42], [-10.84, 1.533, -3.252], [-6.504, 1.533, -3.252], [-2.168, 1.533, -3.252], [-8.672, 0.0, -3.252], [-4.336, 0.0, -3.252], [0.0, 0.0, -3.252], [-8.672, 4.599, -1.084], [-4.336, 4.599, -1.084], [0.0, 4.599, -1.084], [-6.504, 3.066, -1.084], [-2.168, 3.066, -1.084], [-10.84, 3.066, -1.084], [-6.504, 1.533, 1.084], [-2.168, 1.533, 1.084], [-10.84, 1.533, 1.084], [-4.336, 0.0, 1.084], [0.0, 0.0, 1.084], [-8.672, 0.0, 1.084], [-4.336, 4.599, 3.252], [0.0, 4.599, 3.252], [-8.672, 4.599, 3.252], [-2.168, 3.066, 3.252], [-10.84, 3.066, 3.252], [-6.504, 3.066, 3.252], [-2.168, 1.533, 5.42], [-10.84, 1.533, 5.42], [-6.504, 1.533, 5.42], [0.0, 0.0, 5.42], [-8.672, 0.0, 5.42], [-4.336, 0.0, 5.42], [-10.805, 3.148, 7.509], [-13.006, 4.647, 7.56], [-4.376, 4.532, 7.574], [-2.162, 3.101, 7.587], [-8.64, 4.617, 7.63], [-6.556, 2.956, 7.689], [-12.947, 0.403, 9.461], [-4.284, 6.078, 9.676], [-10.669, 1.723, 9.74], [-6.545, 1.378, 9.936], [-2.234, 1.688, 9.89], [-8.877, 5.823, 9.992], [-12.786, 4.377, 10.957], [-4.12, 4.597, 11.948], [-4.603, 1.58, 12.31], [-11.028, 0.13, 12.264], [-1.52, 0.06, 12.458], [-10.721, 3.139, 12.416], [-7.773, 6.054, 12.543], [-1.602, 3.058, 12.573], [-7.728, 3.098, 12.516], [-12.634, 1.603, 13.906], [-12.693, 4.649, 13.937], [-9.69, 4.784, 14.248], [-9.559, 1.516, 14.263], [-5.887, 4.733, 14.026], [-6.305, 1.539, 14.298], [-2.711, 1.553, 14.466], [-2.688, 4.691, 14.473], [-7.809, 0.01, 15.844], [-4.534, 0.083, 15.847], [-1.116, 0.034, 16.022], [-11.176, 0.096, 15.914], [-7.832, 3.219, 15.705], [-4.514, 3.106, 15.811], [-1.139, 3.139, 16.006], [-11.16, 3.149, 15.892], [-9.391, 1.629, 17.468], [-6.28, 1.64, 17.452], [-2.843, 1.595, 17.598], [-12.629, 1.612, 17.867], [-9.445, 4.657, 17.478], [-6.196, 4.642, 17.539], [-2.908, 4.655, 17.6], [-12.642, 4.656, 17.916], [-7.78, 0.067, 19.283], [-4.622, 0.078, 19.24], [-1.326, 0.063, 19.447], [-10.901, 0.069, 19.367], [-7.786, 3.147, 19.286], [-4.617, 3.115, 19.248], [-1.332, 3.13, 19.45], [-10.897, 3.135, 19.377], [-9.29, 1.597, 21.106], [-6.248, 1.597, 21.082], [-3.124, 1.592, 21.041], [-12.492, 1.598, 21.065], [-9.296, 4.675, 21.167], [-6.254, 4.669, 21.134], [-3.147, 4.666, 21.003], [-12.471, 4.666, 21.109], [-7.787, 0.087, 22.911], [-4.58, 0.062, 22.794], [-1.285, 0.058, 22.634], [-10.958, 0.088, 22.866], [-7.789, 3.116, 22.897], [-4.575, 3.127, 22.792], [-1.287, 3.131, 22.636], [-10.956, 3.112, 22.859]]}, "structure_relaxed_in_r2scan": {"lattice_angstrom": [[0.0, 6.132, 0.0], [-13.008, 0.0, 0.0], [-2.96, 2.6, 40.721]], "species": ["Pt", "Pt", "Pt", "Pt", "Pt", "Pt", "Pt", "Pt", "Sc", "Sc", "Sc", "Sc", "Sc", "Sc", "Sc", "Sc", "Pt", "Ga", "Ga", "Ga", "Sb", "Sb", "Sb", "Sc", "Sb", "Sb", "Sb", "Ga", "Ga", "Ga", "Ga", "Sb", "Sb", "Sb", "Ga", "Ga", "Sb", "Sb", "Sb", "Ga", "Ga", "Ga", "Sb", "Sb", "Sb", "Ga", "Ga", "Ga", "Sb", "Sb", "Sb", "Ga", "Ga", "Ga", "Sb", "Sb", "Sb", "Ga", "Ga", "Ga", "Sb", "Sb", "Sb", "Ga", "Ga", "Ga", "Sb", "Sb", "Sb", "Ga", "Ga", "Ga", "Ga", "Sb", "Sb", "Ga", "Sb", "Ga", "Ga", "Ga", "Sb", "Sb", "Sb", "Ga", "Sb", "Sb", "Sc", "Sc", "Sc", "Sc", "Sc", "Sc", "Sb", "Pt", "Pt", "Pt", "Pt", "Pt", "Pt", "Pt", "Pt", "Sc", "Sc", "Sc", "Sc", "Sc", "Sc", "Sc", "Sc", "Pt", "Pt", "Pt", "Pt", "Pt", "Pt", "Pt", "Pt", "Sc", "Sc", "Sc", "Sc", "Sc", "Sc", "Sc", "Sc", "Pt", "Pt", "Pt", "Pt", "Pt", "Pt", "Pt", "Pt", "Sc", "Sc", "Sc", "Sc", "Sc", "Sc", "Sc", "Sc"], "cartesian_positions_angstrom": [[0.043, 2.062, -16.093], [-12.959, 5.103, -16.085], [-9.77, 5.104, -16.247], [-6.475, 2.043, -15.777], [-3.276, 5.105, -16.145], [-9.786, 2.048, -16.258], [-3.251, 2.051, -16.165], [-6.475, 5.106, -15.63], [-11.377, 0.468, -14.445], [-1.588, 0.471, -14.436], [-11.374, 3.605, -14.383], [-8.226, 0.534, -14.335], [-1.588, 3.608, -14.367], [-4.758, 0.536, -14.261], [-8.227, 3.581, -14.29], [-4.753, 3.577, -14.223], [-12.99, 1.944, -12.86], [-9.716, 5.156, -12.374], [-3.241, 5.153, -12.355], [-12.986, 5.348, -12.323], [-6.518, 2.032, -12.296], [-10.297, 1.974, -12.142], [-2.678, 1.971, -12.128], [-6.498, 5.069, -11.885], [-13.004, 4.456, -9.81], [-8.729, 4.745, -9.796], [-4.277, 4.74, -9.785], [-6.503, 3.077, -9.757], [-10.76, 3.021, -9.686], [-2.24, 3.017, -9.679], [0.003, 6.038, -7.655], [-6.504, 1.565, -7.595], [-10.862, 1.483, -7.559], [-2.143, 1.481, -7.554], [-8.672, 0.037, -7.563], [-4.335, 0.034, -7.56], [0.0, 4.599, -5.42], [-8.672, 4.599, -5.42], [-4.336, 4.599, -5.42], [-10.84, 3.066, -5.42], [-6.504, 3.066, -5.42], [-2.168, 3.066, -5.42], [-10.84, 1.533, -3.252], [-6.504, 1.533, -3.252], [-2.168, 1.533, -3.252], [-8.672, 0.0, -3.252], [-4.336, 0.0, -3.252], [0.0, 0.0, -3.252], [-8.672, 4.599, -1.084], [-4.336, 4.599, -1.084], [0.0, 4.599, -1.084], [-6.504, 3.066, -1.084], [-2.168, 3.066, -1.084], [-10.84, 3.066, -1.084], [-6.504, 1.533, 1.084], [-2.168, 1.533, 1.084], [-10.84, 1.533, 1.084], [-4.336, 0.0, 1.084], [0.0, 0.0, 1.084], [-8.672, 0.0, 1.084], [-4.336, 4.599, 3.252], [0.0, 4.599, 3.252], [-8.672, 4.599, 3.252], [-2.168, 3.066, 3.252], [-10.84, 3.066, 3.252], [-6.504, 3.066, 3.252], [-2.168, 1.533, 5.42], [-10.84, 1.533, 5.42], [-6.504, 1.533, 5.42], [0.0, 0.0, 5.42], [-8.672, 0.0, 5.42], [-4.336, 0.0, 5.42], [-10.778, 3.159, 7.51], [-12.995, 4.652, 7.558], [-4.353, 4.527, 7.557], [-2.156, 3.097, 7.574], [-8.618, 4.634, 7.634], [-6.535, 2.961, 7.698], [-12.939, 0.47, 9.428], [-4.242, 6.02, 9.707], [-10.64, 1.722, 9.732], [-6.466, 1.371, 9.894], [-2.256, 1.705, 9.89], [-8.833, 5.858, 9.981], [-12.751, 4.431, 10.916], [-4.352, 4.756, 12.143], [-4.647, 1.682, 12.403], [-10.928, 0.092, 12.292], [-1.472, 0.094, 12.442], [-10.808, 3.082, 12.427], [-7.61, 6.049, 12.489], [-1.56, 3.088, 12.534], [-7.846, 3.047, 12.544], [-12.603, 1.581, 13.915], [-12.602, 4.663, 13.915], [-9.564, 4.697, 14.288], [-9.549, 1.504, 14.306], [-6.439, 4.577, 14.448], [-6.485, 1.595, 14.383], [-2.614, 1.572, 14.418], [-2.555, 4.687, 14.434], [-7.896, 0.014, 16.1], [-4.517, 0.052, 15.624], [-1.12, 0.038, 16.07], [-11.172, 0.042, 15.926], [-7.949, 3.117, 16.116], [-4.461, 3.092, 15.685], [-1.137, 3.126, 16.058], [-11.173, 3.107, 15.922], [-9.599, 1.576, 17.743], [-6.003, 1.585, 17.422], [-2.916, 1.573, 17.592], [-12.733, 1.582, 17.937], [-9.612, 4.641, 17.736], [-5.979, 4.627, 17.44], [-2.935, 4.647, 17.619], [-12.727, 4.643, 17.955], [-7.714, 0.042, 19.329], [-4.653, 0.046, 19.296], [-1.407, 0.048, 19.518], [-11.067, 0.05, 19.542], [-7.714, 3.113, 19.323], [-4.66, 3.108, 19.315], [-1.418, 3.109, 19.505], [-11.067, 3.107, 19.536], [-9.317, 1.58, 21.034], [-6.298, 1.576, 21.292], [-3.175, 1.579, 21.08], [-12.586, 1.575, 21.328], [-9.324, 4.642, 21.046], [-6.304, 4.645, 21.302], [-3.166, 4.647, 21.078], [-12.6, 4.645, 21.316], [-7.924, 0.052, 22.98], [-4.612, 0.044, 22.911], [-1.373, 0.043, 22.8], [-10.955, 0.048, 22.992], [-7.914, 3.108, 22.965], [-4.61, 3.112, 22.896], [-1.374, 3.112, 22.787], [-10.962, 3.107, 22.977]]}}, {"contact_face": "(100)", "contact_strains_percent": [5.6, -6.7], "area_angstrom2": 106.4, "formula": "Ga52Pt42Sb52Sc52", "electron_barrier_eV": 0.25, "hole_barrier_eV": 0.29, "interface_energy_J_per_m2": 0.68, "k_mesh": [4, 2, 1], "largest_force_eV_per_angstrom": 0.03, "relaxation_settled": true, "thickest_mixed_layer_angstrom": 0.6, "contact_atoms": 94, "contact_atoms_over_3.6_angstrom_from_the_semiconductors": 66, "structure_from_the_learned_potential": {"lattice_angstrom": [[0.0, 6.132, 0.0], [-17.344, 0.0, 0.0], [-2.345, -3.092, 43.748]], "species": ["Pt", "Pt", "Pt", "Pt", "Pt", "Pt", "Pt", "Pt", "Pt", "Pt", "Sc", "Sc", "Sc", "Sc", "Sc", "Sc", "Sc", "Sc", "Sc", "Sc", "Pt", "Ga", "Ga", "Ga", "Sb", "Ga", "Sb", "Sb", "Sb", "Sc", "Sb", "Ga", "Sb", "Sb", "Sb", "Ga", "Ga", "Ga", "Ga", "Sb", "Ga", "Sb", "Sb", "Ga", "Ga", "Sb", "Sb", "Sb", "Sb", "Sb", "Ga", "Ga", "Ga", "Ga", "Sb", "Sb", "Sb", "Sb", "Ga", "Ga", "Ga", "Ga", "Sb", "Sb", "Sb", "Sb", "Ga", "Ga", "Ga", "Ga", "Sb", "Sb", "Sb", "Sb", "Ga", "Ga", "Ga", "Ga", "Sb", "Sb", "Sb", "Sb", "Ga", "Ga", "Ga", "Ga", "Sb", "Sb", "Sb", "Sb", "Ga", "Ga", "Ga", "Ga", "Sb", "Sb", "Sb", "Sb", "Ga", "Ga", "Ga", "Ga", "Sb", "Ga", "Sb", "Ga", "Ga", "Sb", "Sb", "Ga", "Ga", "Ga", "Ga", "Sb", "Ga", "Sb", "Sb", "Sb", "Sc", "Sb", "Sb", "Sb", "Ga", "Sb", "Ga", "Ga", "Ga", "Pt", "Sc", "Sc", "Sc", "Sc", "Sc", "Sc", "Sc", "Sc", "Sc", "Sc", "Pt", "Pt", "Pt", "Pt", "Pt", "Pt", "Pt", "Pt", "Pt", "Pt", "Sc", "Sc", "Sc", "Sc", "Sc", "Sc", "Sc", "Sc", "Sc", "Sc", "Pt", "Pt", "Pt", "Pt", "Pt", "Pt", "Pt", "Pt", "Pt", "Pt", "Sc", "Sc", "Sc", "Sc", "Sc", "Sc", "Sc", "Sc", "Sc", "Sc", "Pt", "Pt", "Pt", "Pt", "Pt", "Pt", "Pt", "Pt", "Pt", "Pt", "Sc", "Sc", "Sc", "Sc", "Sc", "Sc", "Sc", "Sc", "Sc", "Sc"], "cartesian_positions_angstrom": [[-14.148, 2.116, -18.182], [-10.494, 2.074, -18.198], [-14.125, 5.174, -18.194], [-0.014, 5.186, -18.114], [-7.045, 2.093, -18.072], [-3.856, 5.186, -17.694], [-10.543, 5.162, -18.174], [-7.008, 5.175, -18.034], [-3.858, 2.126, -17.597], [-0.015, 2.111, -17.912], [-8.925, 3.566, -16.498], [-1.796, 3.701, -16.415], [-12.275, 3.535, -16.516], [-8.895, 0.544, -16.455], [-15.647, 3.69, -16.43], [-1.858, 0.607, -16.343], [-12.294, 0.559, -16.482], [-15.607, 0.594, -16.379], [-5.652, 3.641, -16.115], [-5.633, 0.612, -16.035], [-10.666, 5.087, -15.05], [-3.39, 2.216, -14.633], [-10.528, 2.128, -14.588], [-14.176, 2.187, -14.546], [0.026, 5.194, -14.436], [-7.6, 2.194, -14.382], [-3.762, 5.096, -14.421], [-13.404, 5.037, -14.286], [-7.99, 5.042, -14.159], [-0.035, 2.127, -13.973], [-10.812, 1.414, -12.01], [-4.264, 0.05, -11.996], [-2.19, 1.743, -11.981], [-6.515, 1.562, -11.971], [-15.15, 1.669, -11.943], [-0.028, 0.044, -11.886], [-13.065, 6.108, -11.864], [-8.594, 6.072, -11.749], [-10.843, 2.976, -9.836], [-4.336, 4.657, -9.795], [-6.458, 3.07, -9.78], [-0.005, 4.64, -9.747], [-12.986, 4.56, -9.741], [-15.176, 3.114, -9.727], [-2.188, 3.129, -9.731], [-8.672, 4.49, -9.69], [-6.496, 1.532, -7.604], [-10.837, 1.523, -7.602], [-15.168, 1.535, -7.592], [-2.174, 1.553, -7.593], [-4.337, 6.138, -7.589], [-8.669, 6.121, -7.588], [-12.993, 6.125, -7.588], [-0.002, 0.035, -7.57], [-13.008, 4.599, -5.42], [-8.672, 4.599, -5.42], [-4.336, 4.599, -5.42], [0.0, 4.599, -5.42], [-10.84, 3.066, -5.42], [-6.504, 3.066, -5.42], [-2.168, 3.066, -5.42], [-15.176, 3.066, -5.42], [-10.84, 1.533, -3.252], [-6.504, 1.533, -3.252], [-2.168, 1.533, -3.252], [-15.176, 1.533, -3.252], [-8.672, 0.0, -3.252], [-4.336, 0.0, -3.252], [0.0, 0.0, -3.252], [-13.008, 0.0, -3.252], [-8.672, 4.599, -1.084], [-4.336, 4.599, -1.084], [0.0, 4.599, -1.084], [-13.008, 4.599, -1.084], [-6.504, 3.066, -1.084], [-2.168, 3.066, -1.084], [-15.176, 3.066, -1.084], [-10.84, 3.066, -1.084], [-6.504, 1.533, 1.084], [-2.168, 1.533, 1.084], [-15.176, 1.533, 1.084], [-10.84, 1.533, 1.084], [-4.336, 0.0, 1.084], [0.0, 0.0, 1.084], [-13.008, 0.0, 1.084], [-8.672, 0.0, 1.084], [-4.336, 4.599, 3.252], [0.0, 4.599, 3.252], [-13.008, 4.599, 3.252], [-8.672, 4.599, 3.252], [-2.168, 3.066, 3.252], [-15.176, 3.066, 3.252], [-10.84, 3.066, 3.252], [-6.504, 3.066, 3.252], [-2.168, 1.533, 5.42], [-15.176, 1.533, 5.42], [-10.84, 1.533, 5.42], [-6.504, 1.533, 5.42], [0.0, 0.0, 5.42], [-13.008, 0.0, 5.42], [-8.672, 0.0, 5.42], [-4.336, 0.0, 5.42], [-4.332, 4.495, 7.519], [-10.818, 3.11, 7.555], [-0.02, 4.56, 7.57], [-15.182, 3.1, 7.563], [-6.544, 3.067, 7.598], [-13.004, 4.617, 7.594], [-8.674, 4.643, 7.621], [-2.164, 2.978, 7.657], [-4.409, 6.072, 9.58], [-17.283, 6.103, 9.696], [-12.967, 0.037, 9.719], [-15.194, 1.656, 9.782], [-8.736, 0.038, 9.821], [-6.491, 1.552, 9.789], [-10.807, 1.732, 9.81], [-2.19, 1.41, 9.832], [-12.962, 2.098, 11.812], [-5.012, 5.029, 11.99], [-16.954, 5.022, 12.12], [-9.234, 5.092, 12.25], [-5.416, 2.173, 12.21], [-13.025, 5.171, 12.267], [-16.186, 2.158, 12.39], [-2.467, 2.119, 12.416], [-9.605, 2.182, 12.467], [-2.334, 5.071, 12.89], [-7.363, 0.595, 13.877], [-7.346, 3.629, 13.95], [-14.732, 0.574, 14.217], [-0.711, 0.538, 14.328], [-11.142, 0.582, 14.185], [-4.105, 0.532, 14.285], [-0.725, 3.516, 14.358], [-14.692, 3.669, 14.264], [-11.192, 3.676, 14.245], [-4.076, 3.548, 14.332], [-12.976, 2.09, 15.748], [-9.13, 2.106, 15.428], [-5.974, 5.154, 15.875], [-9.136, 5.168, 15.529], [-5.947, 2.075, 15.911], [-2.493, 5.142, 16.018], [-12.97, 5.163, 15.955], [-16.2, 5.152, 16.034], [-16.188, 2.094, 16.018], [-2.511, 2.055, 16.042], [-11.012, 0.554, 17.326], [-7.775, 0.562, 17.398], [-4.259, 0.536, 17.575], [-0.668, 0.553, 17.53], [-14.512, 0.57, 17.633], [-11.01, 3.619, 17.355], [-7.771, 3.617, 17.407], [-4.256, 3.62, 17.583], [-0.674, 3.612, 17.538], [-14.506, 3.611, 17.645], [-12.54, 2.083, 19.053], [-9.458, 2.084, 19.18], [-6.105, 2.082, 19.077], [-2.382, 2.077, 19.168], [-16.44, 2.082, 19.265], [-12.57, 5.156, 19.094], [-9.464, 5.153, 19.187], [-6.114, 5.15, 19.068], [-2.353, 5.146, 19.129], [-16.436, 5.146, 19.254], [-11.086, 0.558, 20.87], [-7.671, 0.55, 20.799], [-4.247, 0.546, 20.712], [-0.815, 0.544, 20.88], [-14.52, 0.55, 20.694], [-11.087, 3.61, 20.874], [-7.671, 3.617, 20.799], [-4.248, 3.623, 20.716], [-0.816, 3.615, 20.887], [-14.52, 3.61, 20.699], [-12.981, 2.078, 22.457], [-9.235, 2.083, 22.53], [-5.87, 2.084, 22.397], [-2.766, 2.09, 22.494], [-16.248, 2.079, 22.326], [-12.951, 5.142, 22.41], [-9.253, 5.147, 22.523], [-5.873, 5.146, 22.405], [-2.794, 5.147, 22.532], [-16.246, 5.147, 22.312], [-11.09, 0.553, 24.015], [-7.565, 0.546, 24.178], [-4.323, 0.549, 24.228], [-0.826, 0.546, 23.938], [-14.665, 0.539, 24.036], [-11.087, 3.595, 24.021], [-7.559, 3.624, 24.188], [-4.322, 3.616, 24.263], [-0.82, 3.635, 23.952], [-14.671, 3.617, 24.045]]}, "structure_relaxed_in_r2scan": {"lattice_angstrom": [[0.0, 6.132, 0.0], [-17.344, 0.0, 0.0], [-2.398, -3.077, 43.873]], "species": ["Pt", "Pt", "Pt", "Pt", "Pt", "Pt", "Pt", "Pt", "Pt", "Pt", "Sc", "Sc", "Sc", "Sc", "Sc", "Sc", "Sc", "Sc", "Sc", "Sc", "Pt", "Ga", "Ga", "Ga", "Sb", "Ga", "Sb", "Sb", "Sb", "Sc", "Sb", "Ga", "Sb", "Sb", "Sb", "Ga", "Ga", "Ga", "Ga", "Sb", "Ga", "Sb", "Sb", "Ga", "Ga", "Sb", "Sb", "Sb", "Sb", "Sb", "Ga", "Ga", "Ga", "Ga", "Sb", "Sb", "Sb", "Sb", "Ga", "Ga", "Ga", "Ga", "Sb", "Sb", "Sb", "Sb", "Ga", "Ga", "Ga", "Ga", "Sb", "Sb", "Sb", "Sb", "Ga", "Ga", "Ga", "Ga", "Sb", "Sb", "Sb", "Sb", "Ga", "Ga", "Ga", "Ga", "Sb", "Sb", "Sb", "Sb", "Ga", "Ga", "Ga", "Ga", "Sb", "Sb", "Sb", "Sb", "Ga", "Ga", "Ga", "Ga", "Sb", "Ga", "Sb", "Ga", "Ga", "Sb", "Sb", "Ga", "Ga", "Ga", "Ga", "Sb", "Ga", "Sb", "Sb", "Sb", "Sc", "Sb", "Sb", "Sb", "Ga", "Sb", "Ga", "Ga", "Ga", "Pt", "Sc", "Sc", "Sc", "Sc", "Sc", "Sc", "Sc", "Sc", "Sc", "Sc", "Pt", "Pt", "Pt", "Pt", "Pt", "Pt", "Pt", "Pt", "Pt", "Pt", "Sc", "Sc", "Sc", "Sc", "Sc", "Sc", "Sc", "Sc", "Sc", "Sc", "Pt", "Pt", "Pt", "Pt", "Pt", "Pt", "Pt", "Pt", "Pt", "Pt", "Sc", "Sc", "Sc", "Sc", "Sc", "Sc", "Sc", "Sc", "Sc", "Sc", "Pt", "Pt", "Pt", "Pt", "Pt", "Pt", "Pt", "Pt", "Pt", "Pt", "Sc", "Sc", "Sc", "Sc", "Sc", "Sc", "Sc", "Sc", "Sc", "Sc"], "cartesian_positions_angstrom": [[-14.162, 2.093, -18.195], [-10.427, 2.075, -18.231], [-14.145, 5.158, -18.203], [0.026, 5.16, -18.102], [-7.052, 2.082, -18.086], [-3.921, 5.175, -17.652], [-10.445, 5.162, -18.214], [-7.042, 5.162, -18.027], [-3.896, 2.123, -17.625], [0.022, 2.096, -17.975], [-8.896, 3.568, -16.512], [-1.816, 3.661, -16.455], [-12.265, 3.545, -16.576], [-8.895, 0.567, -16.448], [-15.646, 3.654, -16.42], [-1.846, 0.589, -16.414], [-12.277, 0.58, -16.513], [-15.629, 0.562, -16.397], [-5.656, 3.627, -16.08], [-5.643, 0.604, -16.035], [-10.674, 5.05, -15.076], [-3.413, 2.141, -14.659], [-10.568, 2.279, -14.476], [-14.076, 2.119, -14.563], [0.016, 5.168, -14.442], [-7.613, 2.139, -14.341], [-3.73, 5.134, -14.45], [-13.447, 5.067, -14.332], [-8.008, 5.056, -14.129], [-0.048, 2.109, -14.025], [-10.824, 1.403, -11.96], [-4.253, 0.051, -12.0], [-2.195, 1.771, -11.998], [-6.532, 1.554, -11.931], [-15.129, 1.68, -11.978], [-0.034, 0.054, -11.891], [-13.074, 6.104, -11.873], [-8.607, 6.084, -11.692], [-10.861, 2.965, -9.804], [-4.338, 4.661, -9.786], [-6.458, 3.072, -9.759], [-0.006, 4.648, -9.748], [-12.993, 4.558, -9.742], [-15.187, 3.108, -9.742], [-2.186, 3.128, -9.734], [-8.688, 4.473, -9.665], [-6.494, 1.529, -7.596], [-10.848, 1.516, -7.584], [-15.175, 1.54, -7.596], [-2.174, 1.558, -7.592], [-4.334, 6.142, -7.584], [-8.674, 6.124, -7.584], [-13.007, 6.123, -7.591], [-0.005, 0.037, -7.569], [-13.008, 4.599, -5.42], [-8.672, 4.599, -5.42], [-4.336, 4.599, -5.42], [0.0, 4.599, -5.42], [-10.84, 3.066, -5.42], [-6.504, 3.066, -5.42], [-2.168, 3.066, -5.42], [-15.176, 3.066, -5.42], [-10.84, 1.533, -3.252], [-6.504, 1.533, -3.252], [-2.168, 1.533, -3.252], [-15.176, 1.533, -3.252], [-8.672, 0.0, -3.252], [-4.336, 0.0, -3.252], [0.0, 0.0, -3.252], [-13.008, 0.0, -3.252], [-8.672, 4.599, -1.084], [-4.336, 4.599, -1.084], [0.0, 4.599, -1.084], [-13.008, 4.599, -1.084], [-6.504, 3.066, -1.084], [-2.168, 3.066, -1.084], [-15.176, 3.066, -1.084], [-10.84, 3.066, -1.084], [-6.504, 1.533, 1.084], [-2.168, 1.533, 1.084], [-15.176, 1.533, 1.084], [-10.84, 1.533, 1.084], [-4.336, 0.0, 1.084], [0.0, 0.0, 1.084], [-13.008, 0.0, 1.084], [-8.672, 0.0, 1.084], [-4.336, 4.599, 3.252], [0.0, 4.599, 3.252], [-13.008, 4.599, 3.252], [-8.672, 4.599, 3.252], [-2.168, 3.066, 3.252], [-15.176, 3.066, 3.252], [-10.84, 3.066, 3.252], [-6.504, 3.066, 3.252], [-2.168, 1.533, 5.42], [-15.176, 1.533, 5.42], [-10.84, 1.533, 5.42], [-6.504, 1.533, 5.42], [0.0, 0.0, 5.42], [-13.008, 0.0, 5.42], [-8.672, 0.0, 5.42], [-4.336, 0.0, 5.42], [-4.316, 4.476, 7.497], [-10.811, 3.107, 7.559], [-0.007, 4.56, 7.568], [-15.168, 3.095, 7.569], [-6.54, 3.067, 7.588], [-12.996, 4.622, 7.593], [-8.664, 4.649, 7.617], [-2.142, 2.974, 7.64], [-4.391, 6.084, 9.524], [-17.269, 6.098, 9.702], [-12.966, 0.046, 9.722], [-15.215, 1.672, 9.808], [-8.743, 0.042, 9.829], [-6.466, 1.55, 9.76], [-10.802, 1.76, 9.828], [-2.172, 1.4, 9.788], [-12.947, 2.097, 11.854], [-4.988, 5.049, 11.956], [-16.889, 5.057, 12.157], [-9.26, 5.121, 12.277], [-5.378, 2.132, 12.169], [-13.008, 5.158, 12.269], [-16.266, 2.109, 12.389], [-2.42, 2.273, 12.303], [-9.575, 2.13, 12.485], [-2.316, 5.039, 12.902], [-7.342, 0.593, 13.857], [-7.331, 3.616, 13.904], [-14.709, 0.551, 14.22], [-0.712, 0.57, 14.337], [-11.144, 0.577, 14.235], [-4.091, 0.558, 14.269], [-0.723, 3.535, 14.401], [-14.69, 3.642, 14.243], [-11.173, 3.65, 14.275], [-4.092, 3.558, 14.336], [-13.008, 2.085, 15.79], [-9.092, 2.111, 15.449], [-5.939, 5.152, 15.851], [-9.065, 5.164, 15.475], [-5.93, 2.071, 15.908], [-2.547, 5.151, 16.035], [-13.01, 5.149, 15.918], [-16.18, 5.147, 16.029], [-16.164, 2.082, 16.022], [-2.562, 2.065, 16.051], [-11.021, 0.543, 17.348], [-7.785, 0.557, 17.392], [-4.281, 0.534, 17.623], [-0.678, 0.55, 17.529], [-14.514, 0.56, 17.683], [-11.009, 3.623, 17.37], [-7.776, 3.622, 17.4], [-4.277, 3.62, 17.636], [-0.683, 3.612, 17.55], [-14.516, 3.609, 17.689], [-12.522, 2.085, 19.071], [-9.45, 2.082, 19.201], [-6.128, 2.085, 19.12], [-2.366, 2.08, 19.188], [-16.469, 2.081, 19.288], [-12.562, 5.153, 19.105], [-9.459, 5.15, 19.221], [-6.14, 5.15, 19.095], [-2.337, 5.146, 19.174], [-16.463, 5.147, 19.284], [-11.108, 0.559, 20.909], [-7.687, 0.551, 20.849], [-4.266, 0.542, 20.776], [-0.83, 0.543, 20.928], [-14.542, 0.551, 20.755], [-11.107, 3.608, 20.915], [-7.689, 3.618, 20.845], [-4.266, 3.625, 20.782], [-0.83, 3.617, 20.933], [-14.541, 3.609, 20.76], [-13.036, 2.08, 22.518], [-9.24, 2.084, 22.597], [-5.914, 2.084, 22.468], [-2.808, 2.086, 22.585], [-16.254, 2.081, 22.402], [-13.006, 5.146, 22.504], [-9.254, 5.151, 22.574], [-5.922, 5.148, 22.487], [-2.848, 5.151, 22.619], [-16.249, 5.146, 22.397], [-11.102, 0.554, 24.062], [-7.6, 0.556, 24.292], [-4.367, 0.556, 24.319], [-0.857, 0.542, 24.004], [-14.695, 0.545, 24.14], [-11.098, 3.6, 24.075], [-7.592, 3.623, 24.3], [-4.355, 3.609, 24.34], [-0.86, 3.625, 24.009], [-14.702, 3.616, 24.16]]}}, {"contact_face": "(110)", "contact_strains_percent": [-6.7, -6.7], "area_angstrom2": 53.2, "formula": "Ga24Pt24Sb24Sc24", "electron_barrier_eV": 0.55, "hole_barrier_eV": -0.01, "interface_energy_J_per_m2": 0.07, "k_mesh": [4, 4, 1], "largest_force_eV_per_angstrom": 0.076, "relaxation_settled": true, "thickest_mixed_layer_angstrom": 0.0, "contact_atoms": 48, "contact_atoms_over_3.6_angstrom_from_the_semiconductors": 34, "structure_from_the_learned_potential": {"lattice_angstrom": [[4.336, 6.132, 0.0], [-4.336, 6.132, 0.0], [-0.049, -4.677, 41.847]], "species": ["Sc", "Sc", "Sc", "Sc", "Pt", "Pt", "Pt", "Pt", "Pt", "Pt", "Pt", "Pt", "Sc", "Sc", "Sc", "Sc", "Ga", "Ga", "Sb", "Sb", "Sb", "Sb", "Ga", "Ga", "Ga", "Ga", "Sb", "Sb", "Sb", "Sb", "Ga", "Ga", "Sb", "Sb", "Ga", "Ga", "Sb", "Sb", "Ga", "Ga", "Sb", "Sb", "Ga", "Ga", "Sb", "Sb", "Ga", "Ga", "Sb", "Sb", "Ga", "Ga", "Sb", "Sb", "Ga", "Ga", "Ga", "Ga", "Sb", "Sb", "Sb", "Sb", "Ga", "Ga", "Sc", "Sc", "Sc", "Sc", "Pt", "Pt", "Pt", "Pt", "Pt", "Pt", "Pt", "Pt", "Sc", "Sc", "Sc", "Sc", "Sc", "Sc", "Sc", "Sc", "Pt", "Pt", "Pt", "Pt", "Sc", "Sc", "Sc", "Sc", "Pt", "Pt", "Pt", "Pt"], "cartesian_positions_angstrom": [[0.018, 9.791, -17.243], [0.017, 3.658, -17.244], [0.017, 0.562, -17.209], [0.017, 6.694, -17.209], [2.184, 8.279, -16.706], [-2.152, 8.279, -16.707], [-2.152, 5.13, -16.633], [2.184, 5.129, -16.633], [0.014, 8.321, -14.906], [0.014, 2.189, -14.906], [0.013, 11.281, -14.654], [0.013, 5.149, -14.655], [-2.154, 6.727, -14.382], [2.182, 6.726, -14.382], [2.183, 3.637, -14.101], [-2.153, 3.637, -14.102], [0.007, 12.133, -12.234], [0.007, 6.001, -12.234], [-2.162, 7.729, -11.78], [2.173, 7.729, -11.78], [0.007, 4.621, -9.857], [0.004, 10.753, -9.857], [2.174, 3.112, -9.632], [-2.162, 3.113, -9.633], [0.003, 6.106, -7.634], [0.005, 12.238, -7.634], [-2.163, 7.638, -7.549], [2.172, 7.639, -7.551], [0.0, 10.731, -5.42], [0.0, 4.599, -5.42], [-2.168, 9.198, -5.42], [-2.168, 3.066, -5.42], [-2.168, 7.665, -3.252], [2.168, 7.665, -3.252], [0.0, 0.0, -3.252], [0.0, 6.132, -3.252], [0.0, 10.731, -1.084], [0.0, 4.599, -1.084], [-2.168, 9.198, -1.084], [-2.168, 3.066, -1.084], [-2.168, 7.665, 1.084], [2.168, 7.665, 1.084], [-4.336, 6.132, 1.084], [0.0, 6.132, 1.084], [0.0, 10.731, 3.252], [0.0, 4.599, 3.252], [2.168, 3.066, 3.252], [-2.168, 3.066, 3.252], [-2.168, 7.665, 5.42], [2.168, 7.665, 5.42], [-4.336, 6.132, 5.42], [0.0, 6.132, 5.42], [-0.001, 4.573, 7.548], [-0.002, 10.706, 7.548], [-2.171, 9.172, 7.634], [2.167, 9.172, 7.634], [-0.004, 6.174, 9.632], [-0.004, 0.042, 9.632], [-2.172, 7.681, 9.854], [2.164, 7.681, 9.854], [0.0, 4.646, 11.776], [0.0, 10.778, 11.776], [-2.173, 9.056, 12.231], [2.163, 9.056, 12.231], [-0.016, 6.67, 14.122], [-0.016, 0.538, 14.122], [-0.014, 3.654, 14.383], [-0.015, 9.786, 14.383], [-2.185, 8.194, 14.661], [2.151, 8.194, 14.662], [-2.186, 5.226, 14.97], [2.15, 5.228, 14.971], [-0.017, 2.042, 16.645], [-0.016, 8.174, 16.645], [-0.016, 11.284, 16.874], [-0.016, 5.152, 16.874], [2.152, 3.574, 17.156], [-2.184, 3.574, 17.155], [-2.184, 6.712, 17.197], [2.152, 6.712, 17.199], [-0.023, 3.53, 19.405], [-0.024, 6.628, 19.448], [-0.022, 9.662, 19.405], [-0.021, 0.496, 19.448], [-2.194, 8.15, 19.868], [2.142, 5.08, 19.813], [2.142, 8.148, 19.868], [-2.194, 5.078, 19.815], [-2.196, 3.552, 22.352], [-2.196, 6.615, 22.375], [2.14, 3.552, 22.352], [2.139, 6.615, 22.375], [-0.028, 2.02, 21.811], [-0.029, 5.082, 21.769], [-0.028, 8.153, 21.811], [-0.029, 11.216, 21.77]]}, "structure_relaxed_in_r2scan": {"lattice_angstrom": [[4.336, 6.132, 0.0], [-4.336, 6.132, 0.0], [-0.037, -4.646, 41.821]], "species": ["Sc", "Sc", "Sc", "Sc", "Pt", "Pt", "Pt", "Pt", "Pt", "Pt", "Pt", "Pt", "Sc", "Sc", "Sc", "Sc", "Ga", "Ga", "Sb", "Sb", "Sb", "Sb", "Ga", "Ga", "Ga", "Ga", "Sb", "Sb", "Sb", "Sb", "Ga", "Ga", "Sb", "Sb", "Ga", "Ga", "Sb", "Sb", "Ga", "Ga", "Sb", "Sb", "Ga", "Ga", "Sb", "Sb", "Ga", "Ga", "Sb", "Sb", "Ga", "Ga", "Sb", "Sb", "Ga", "Ga", "Ga", "Ga", "Sb", "Sb", "Sb", "Sb", "Ga", "Ga", "Sc", "Sc", "Sc", "Sc", "Pt", "Pt", "Pt", "Pt", "Pt", "Pt", "Pt", "Pt", "Sc", "Sc", "Sc", "Sc", "Sc", "Sc", "Sc", "Sc", "Pt", "Pt", "Pt", "Pt", "Sc", "Sc", "Sc", "Sc", "Pt", "Pt", "Pt", "Pt"], "cartesian_positions_angstrom": [[0.014, 9.77, -17.246], [0.014, 3.638, -17.246], [0.015, 0.531, -17.201], [0.015, 6.663, -17.201], [2.182, 8.246, -16.734], [-2.154, 8.246, -16.734], [-2.154, 5.116, -16.63], [2.182, 5.115, -16.63], [0.014, 8.305, -14.93], [0.014, 2.173, -14.93], [0.014, 11.271, -14.612], [0.014, 5.139, -14.612], [-2.155, 6.715, -14.384], [2.182, 6.715, -14.384], [2.182, 3.623, -14.111], [-2.154, 3.623, -14.112], [0.01, 12.139, -12.209], [0.01, 6.007, -12.209], [-2.159, 7.707, -11.761], [2.177, 7.707, -11.761], [0.006, 4.641, -9.838], [0.006, 10.773, -9.838], [2.174, 3.13, -9.624], [-2.162, 3.131, -9.624], [0.004, 6.115, -7.623], [0.004, 12.247, -7.623], [-2.164, 7.652, -7.55], [2.172, 7.653, -7.55], [0.0, 10.731, -5.42], [0.0, 4.599, -5.42], [-2.168, 9.198, -5.42], [-2.168, 3.066, -5.42], [-2.168, 7.665, -3.252], [2.168, 7.665, -3.252], [0.0, 0.0, -3.252], [0.0, 6.132, -3.252], [0.0, 10.731, -1.084], [0.0, 4.599, -1.084], [-2.168, 9.198, -1.084], [-2.168, 3.066, -1.084], [-2.168, 7.665, 1.084], [2.168, 7.665, 1.084], [-4.336, 6.132, 1.084], [0.0, 6.132, 1.084], [0.0, 10.731, 3.252], [0.0, 4.599, 3.252], [2.168, 3.066, 3.252], [-2.168, 3.066, 3.252], [-2.168, 7.665, 5.42], [2.168, 7.665, 5.42], [-4.336, 6.132, 5.42], [0.0, 6.132, 5.42], [-0.003, 4.581, 7.551], [-0.003, 10.713, 7.551], [-2.171, 9.173, 7.629], [2.165, 9.174, 7.629], [-0.006, 6.178, 9.633], [-0.006, 0.046, 9.633], [-2.174, 7.69, 9.845], [2.162, 7.69, 9.845], [-0.01, 4.614, 11.766], [-0.01, 10.746, 11.766], [-2.18, 9.059, 12.21], [2.156, 9.059, 12.21], [-0.017, 6.656, 14.139], [-0.017, 0.524, 14.139], [-0.016, 3.646, 14.405], [-0.017, 9.778, 14.405], [-2.185, 8.182, 14.611], [2.152, 8.183, 14.611], [-2.186, 5.21, 15.0], [2.15, 5.211, 15.0], [-0.018, 2.011, 16.62], [-0.019, 8.143, 16.62], [-0.019, 11.244, 16.96], [-0.019, 5.112, 16.96], [2.149, 3.533, 17.128], [-2.187, 3.533, 17.128], [-2.187, 6.681, 17.193], [2.149, 6.681, 17.193], [-0.02, 3.556, 19.403], [-0.02, 6.645, 19.466], [-0.02, 9.688, 19.403], [-0.02, 0.513, 19.466], [-2.188, 8.175, 19.819], [2.147, 5.094, 19.783], [2.148, 8.174, 19.819], [-2.189, 5.093, 19.783], [-2.19, 3.568, 22.321], [-2.19, 6.632, 22.336], [2.146, 3.568, 22.321], [2.146, 6.632, 22.336], [-0.022, 2.04, 21.806], [-0.022, 5.093, 21.77], [-0.022, 8.172, 21.806], [-0.022, 11.225, 21.77]]}}, {"contact_face": "(110)", "contact_strains_percent": [-6.7, -6.7], "area_angstrom2": 79.8, "formula": "Ga41Pt37Sb42Sc37", "electron_barrier_eV": 0.21, "hole_barrier_eV": 0.33, "interface_energy_J_per_m2": 0.15, "k_mesh": [4, 4, 1], "largest_force_eV_per_angstrom": 0.059, "relaxation_settled": true, "thickest_mixed_layer_angstrom": 2.4, "contact_atoms": 74, "contact_atoms_over_3.6_angstrom_from_the_semiconductors": 44, "structure_from_the_learned_potential": {"lattice_angstrom": [[4.336, 6.132, 0.0], [-8.672, 6.132, 0.0], [2.643, -3.671, 46.073]], "species": ["Sc", "Sc", "Sc", "Pt", "Sc", "Sc", "Sc", "Pt", "Pt", "Pt", "Pt", "Pt", "Pt", "Pt", "Ga", "Pt", "Pt", "Pt", "Pt", "Sc", "Sc", "Sc", "Sc", "Sc", "Pt", "Ga", "Sc", "Ga", "Sb", "Sb", "Sb", "Sb", "Sb", "Ga", "Sb", "Ga", "Ga", "Ga", "Ga", "Sb", "Ga", "Sb", "Sb", "Sb", "Sb", "Sb", "Ga", "Ga", "Ga", "Sb", "Sb", "Sb", "Ga", "Ga", "Ga", "Sb", "Sb", "Sb", "Ga", "Ga", "Ga", "Sb", "Sb", "Sb", "Ga", "Ga", "Ga", "Sb", "Sb", "Sb", "Ga", "Ga", "Ga", "Sb", "Sb", "Sb", "Ga", "Ga", "Ga", "Sb", "Sb", "Sb", "Ga", "Ga", "Ga", "Ga", "Ga", "Ga", "Sb", "Sb", "Sb", "Sb", "Sb", "Ga", "Ga", "Sb", "Ga", "Ga", "Ga", "Ga", "Sb", "Sb", "Sb", "Sb", "Sb", "Sc", "Ga", "Sb", "Ga", "Sc", "Pt", "Sc", "Sc", "Sc", "Pt", "Pt", "Pt", "Pt", "Sc", "Sc", "Pt", "Pt", "Sc", "Pt", "Sc", "Pt", "Sc", "Pt", "Sc", "Sc", "Sc", "Pt", "Pt", "Pt", "Pt", "Pt", "Pt", "Pt", "Pt", "Sc", "Sc", "Sc", "Sc", "Sc", "Sc", "Pt", "Pt", "Pt", "Pt", "Pt", "Pt", "Sc", "Sc", "Sc", "Sc", "Sc", "Sc"], "cartesian_positions_angstrom": [[-0.832, 6.567, -19.387], [2.087, 7.592, -19.383], [-3.74, 5.598, -19.369], [-0.14, 9.154, -18.896], [-2.286, 10.744, -19.329], [-5.141, 9.688, -19.269], [0.64, 2.483, -19.273], [-3.02, 8.155, -18.807], [-1.551, 4.011, -18.849], [1.359, 5.051, -18.754], [-5.845, 7.139, -18.703], [4.245, 6.1, -18.656], [-2.236, 6.085, -17.024], [0.523, 7.08, -16.944], [-1.522, 8.607, -16.737], [-3.554, 10.227, -16.811], [-6.507, 9.133, -16.814], [-5.164, 5.178, -16.827], [-0.94, 1.971, -16.802], [-3.101, 3.536, -16.626], [-0.12, 4.465, -16.434], [2.732, 5.575, -16.319], [-7.354, 6.705, -16.218], [-4.231, 7.681, -16.1], [-2.336, 9.022, -14.4], [-1.707, 2.69, -14.376], [-0.068, 7.472, -14.356], [-6.47, 9.247, -14.297], [-4.442, 4.534, -14.231], [-4.28, 10.794, -14.058], [0.069, 4.58, -13.586], [-2.267, 7.748, -12.1], [-6.445, 7.683, -12.059], [-4.321, 6.057, -12.025], [2.21, 7.646, -11.946], [-4.26, 12.268, -11.872], [-0.074, 6.258, -11.593], [-2.18, 9.189, -9.822], [-6.457, 9.189, -9.831], [-4.353, 4.597, -9.808], [-2.176, 3.107, -9.788], [-4.315, 10.745, -9.726], [0.026, 4.584, -9.614], [-2.175, 7.673, -7.624], [-6.493, 7.68, -7.624], [2.175, 7.683, -7.613], [-4.339, 6.124, -7.605], [-4.324, 12.282, -7.567], [0.002, 6.174, -7.518], [-4.336, 4.599, -5.42], [-4.336, 10.731, -5.42], [0.0, 4.599, -5.42], [-2.168, 9.198, -5.42], [-6.504, 9.198, -5.42], [-2.168, 3.066, -5.42], [-2.168, 7.665, -3.252], [-6.504, 7.665, -3.252], [-2.168, 1.533, -3.252], [-4.336, 6.132, -3.252], [-4.336, 12.264, -3.252], [0.0, 6.132, -3.252], [-4.336, 4.599, -1.084], [-4.336, 10.731, -1.084], [0.0, 4.599, -1.084], [-2.168, 9.198, -1.084], [-6.504, 9.198, -1.084], [-2.168, 3.066, -1.084], [-2.168, 7.665, 1.084], [-6.504, 7.665, 1.084], [-2.168, 1.533, 1.084], [-4.336, 6.132, 1.084], [4.336, 6.132, 1.084], [0.0, 6.132, 1.084], [-4.336, 4.599, 3.252], [-4.336, 10.731, 3.252], [0.0, 4.599, 3.252], [-2.168, 9.198, 3.252], [-6.504, 9.198, 3.252], [-2.168, 3.066, 3.252], [-2.168, 7.665, 5.42], [-6.504, 7.665, 5.42], [-2.168, 1.533, 5.42], [-4.336, 6.132, 5.42], [4.336, 6.132, 5.42], [0.0, 6.132, 5.42], [-2.182, 3.098, 7.526], [-6.501, 9.221, 7.561], [-2.166, 9.187, 7.604], [-4.322, 10.734, 7.609], [-0.01, 4.605, 7.61], [-4.351, 4.618, 7.634], [2.171, 7.643, 9.621], [-6.499, 7.661, 9.72], [-0.022, 6.191, 9.751], [-4.335, 12.269, 9.787], [-2.201, 7.663, 9.804], [-4.343, 6.089, 9.876], [-2.207, 3.1, 11.672], [2.138, 3.136, 11.776], [-2.046, 9.168, 11.987], [-0.102, 4.699, 11.973], [-4.25, 10.72, 11.992], [-4.285, 4.663, 12.137], [2.329, 7.562, 13.671], [-6.383, 7.884, 14.068], [1.976, 4.72, 14.25], [-8.393, 5.976, 14.31], [-1.989, 7.897, 14.41], [-1.038, 5.219, 14.588], [-4.487, 4.966, 15.139], [-4.32, 7.492, 15.866], [-0.262, 2.23, 15.894], [1.052, 7.351, 16.218], [-3.222, 9.895, 16.487], [-6.847, 6.456, 16.45], [-2.324, 3.896, 16.406], [3.38, 5.588, 16.59], [0.488, 4.816, 16.624], [-6.222, 9.147, 17.01], [-2.065, 6.469, 17.008], [-0.788, 9.04, 16.794], [-1.696, 1.768, 18.288], [-4.852, 7.064, 18.78], [0.026, 6.909, 18.854], [-8.08, 6.645, 18.973], [-6.09, 4.816, 18.617], [-0.582, 4.007, 19.075], [-4.326, 9.921, 18.969], [-3.661, 3.64, 18.968], [2.152, 5.382, 19.162], [-2.037, 8.509, 19.518], [1.809, 2.75, 19.607], [-2.543, 5.923, 19.596], [-1.848, 3.965, 21.862], [-6.148, 7.049, 21.973], [-0.398, 9.078, 21.952], [1.232, 4.974, 21.913], [3.892, 6.005, 21.838], [-3.084, 8.057, 22.039], [1.787, 7.655, 21.234], [-2.538, 10.774, 21.377], [-0.919, 6.421, 21.657], [0.326, 2.425, 21.748], [-5.255, 9.489, 21.602], [-4.015, 5.524, 21.729], [-1.192, 1.922, 23.879], [-5.498, 4.967, 23.95], [0.464, 7.052, 23.894], [1.867, 2.942, 23.931], [-3.895, 10.093, 23.893], [-2.468, 5.992, 23.959], [2.578, 5.469, 24.423], [-1.758, 8.523, 24.527], [-0.327, 4.463, 24.463], [-7.623, 6.547, 24.427], [-4.672, 7.493, 24.497], [-3.268, 3.513, 24.517]]}, "structure_relaxed_in_r2scan": {"lattice_angstrom": [[4.336, 6.132, 0.0], [-8.672, 6.132, 0.0], [2.631, -3.662, 46.112]], "species": ["Sc", "Sc", "Sc", "Pt", "Sc", "Sc", "Sc", "Pt", "Pt", "Pt", "Pt", "Pt", "Pt", "Pt", "Ga", "Pt", "Pt", "Pt", "Pt", "Sc", "Sc", "Sc", "Sc", "Sc", "Pt", "Ga", "Sc", "Ga", "Sb", "Sb", "Sb", "Sb", "Sb", "Ga", "Sb", "Ga", "Ga", "Ga", "Ga", "Sb", "Ga", "Sb", "Sb", "Sb", "Sb", "Sb", "Ga", "Ga", "Ga", "Sb", "Sb", "Sb", "Ga", "Ga", "Ga", "Sb", "Sb", "Sb", "Ga", "Ga", "Ga", "Sb", "Sb", "Sb", "Ga", "Ga", "Ga", "Sb", "Sb", "Sb", "Ga", "Ga", "Ga", "Sb", "Sb", "Sb", "Ga", "Ga", "Ga", "Sb", "Sb", "Sb", "Ga", "Ga", "Ga", "Ga", "Ga", "Ga", "Sb", "Sb", "Sb", "Sb", "Sb", "Ga", "Ga", "Sb", "Ga", "Ga", "Ga", "Ga", "Sb", "Sb", "Sb", "Sb", "Sb", "Sc", "Ga", "Sb", "Ga", "Sc", "Pt", "Sc", "Sc", "Sc", "Pt", "Pt", "Pt", "Pt", "Sc", "Sc", "Pt", "Pt", "Sc", "Pt", "Sc", "Pt", "Sc", "Pt", "Sc", "Sc", "Sc", "Pt", "Pt", "Pt", "Pt", "Pt", "Pt", "Pt", "Pt", "Sc", "Sc", "Sc", "Sc", "Sc", "Sc", "Pt", "Pt", "Pt", "Pt", "Pt", "Pt", "Sc", "Sc", "Sc", "Sc", "Sc", "Sc"], "cartesian_positions_angstrom": [[-0.83, 6.575, -19.402], [2.082, 7.58, -19.374], [-3.736, 5.597, -19.392], [-0.135, 9.16, -18.93], [-2.298, 10.731, -19.326], [-5.15, 9.681, -19.289], [0.645, 2.454, -19.282], [-3.032, 8.139, -18.829], [-1.54, 3.993, -18.864], [1.343, 5.036, -18.757], [-5.848, 7.127, -18.755], [4.226, 6.083, -18.648], [-2.234, 6.081, -17.021], [0.497, 7.05, -16.921], [-1.518, 8.616, -16.738], [-3.544, 10.215, -16.789], [-6.461, 9.105, -16.804], [-5.161, 5.185, -16.843], [-0.997, 1.942, -16.755], [-3.12, 3.546, -16.66], [-0.108, 4.437, -16.456], [2.733, 5.534, -16.304], [-7.365, 6.694, -16.268], [-4.209, 7.626, -16.026], [-2.401, 8.94, -14.386], [-1.714, 2.724, -14.364], [-0.103, 7.489, -14.356], [-6.409, 9.27, -14.279], [-4.488, 4.508, -14.215], [-4.244, 10.856, -14.036], [0.089, 4.58, -13.601], [-2.285, 7.728, -12.064], [-6.42, 7.719, -12.038], [-4.331, 6.048, -12.016], [2.214, 7.687, -11.946], [-4.24, 12.32, -11.851], [-0.063, 6.268, -11.603], [-2.176, 9.183, -9.819], [-6.448, 9.205, -9.822], [-4.362, 4.604, -9.79], [-2.183, 3.116, -9.778], [-4.3, 10.763, -9.722], [0.024, 4.592, -9.618], [-2.178, 7.676, -7.613], [-6.49, 7.689, -7.612], [2.176, 7.688, -7.606], [-4.341, 6.124, -7.602], [-4.324, 12.287, -7.566], [0.0, 6.173, -7.52], [-4.336, 4.599, -5.42], [-4.336, 10.731, -5.42], [0.0, 4.599, -5.42], [-2.168, 9.198, -5.42], [-6.504, 9.198, -5.42], [-2.168, 3.066, -5.42], [-2.168, 7.665, -3.252], [-6.504, 7.665, -3.252], [-2.168, 1.533, -3.252], [-4.336, 6.132, -3.252], [-4.336, 12.264, -3.252], [0.0, 6.132, -3.252], [-4.336, 4.599, -1.084], [-4.336, 10.731, -1.084], [0.0, 4.599, -1.084], [-2.168, 9.198, -1.084], [-6.504, 9.198, -1.084], [-2.168, 3.066, -1.084], [-2.168, 7.665, 1.084], [-6.504, 7.665, 1.084], [-2.168, 1.533, 1.084], [-4.336, 6.132, 1.084], [4.336, 6.132, 1.084], [0.0, 6.132, 1.084], [-4.336, 4.599, 3.252], [-4.336, 10.731, 3.252], [0.0, 4.599, 3.252], [-2.168, 9.198, 3.252], [-6.504, 9.198, 3.252], [-2.168, 3.066, 3.252], [-2.168, 7.665, 5.42], [-6.504, 7.665, 5.42], [-2.168, 1.533, 5.42], [-4.336, 6.132, 5.42], [4.336, 6.132, 5.42], [0.0, 6.132, 5.42], [-2.18, 3.092, 7.526], [-6.5, 9.217, 7.56], [-2.168, 9.182, 7.602], [-4.321, 10.735, 7.601], [-0.005, 4.604, 7.602], [-4.35, 4.617, 7.63], [2.165, 7.648, 9.619], [-6.496, 7.646, 9.698], [-0.013, 6.165, 9.756], [-4.343, 12.265, 9.782], [-2.194, 7.642, 9.774], [-4.338, 6.073, 9.881], [-2.199, 3.087, 11.69], [2.135, 3.116, 11.757], [-2.064, 9.141, 11.957], [-0.102, 4.688, 11.981], [-4.251, 10.701, 11.958], [-4.304, 4.633, 12.126], [2.36, 7.472, 13.606], [-6.374, 7.838, 14.038], [1.995, 4.681, 14.27], [-8.358, 5.95, 14.274], [-1.985, 7.988, 14.421], [-1.035, 5.265, 14.591], [-4.506, 4.972, 15.154], [-4.323, 7.491, 15.808], [-0.263, 2.259, 15.84], [1.041, 7.413, 16.162], [-3.25, 9.893, 16.551], [-6.861, 6.476, 16.493], [-2.305, 3.931, 16.416], [3.401, 5.622, 16.549], [0.522, 4.847, 16.605], [-6.238, 9.15, 17.021], [-2.066, 6.486, 16.99], [-0.796, 9.078, 16.834], [-1.676, 1.769, 18.244], [-4.836, 7.096, 18.756], [0.041, 6.947, 18.801], [-8.074, 6.639, 19.001], [-6.052, 4.834, 18.657], [-0.572, 4.01, 19.051], [-4.304, 9.969, 19.048], [-3.628, 3.599, 19.021], [2.134, 5.391, 19.124], [-2.02, 8.51, 19.512], [1.831, 2.757, 19.61], [-2.531, 5.923, 19.559], [-1.872, 3.956, 21.837], [-6.172, 7.044, 21.994], [-0.376, 9.082, 21.938], [1.207, 4.956, 21.897], [3.893, 5.997, 21.811], [-3.089, 8.055, 22.04], [1.791, 7.618, 21.249], [-2.538, 10.748, 21.431], [-0.935, 6.429, 21.662], [0.308, 2.42, 21.74], [-5.276, 9.49, 21.643], [-4.033, 5.547, 21.69], [-1.167, 1.933, 23.901], [-5.478, 4.973, 23.977], [0.444, 7.05, 23.926], [1.831, 2.942, 23.969], [-3.904, 10.093, 23.932], [-2.488, 6.002, 23.971], [2.576, 5.488, 24.422], [-1.763, 8.536, 24.57], [-0.342, 4.483, 24.482], [-7.624, 6.526, 24.46], [-4.684, 7.511, 24.526], [-3.263, 3.51, 24.516]]}}], "notes_on_the_results": {"notes": ["at electron barriers under 0.20 eV the Fermi level is inside r²SCAN's own conduction band, whose electrons may hold the barrier up", "in 1 of its 4 cells the two crystals have mixed, so the interface isn't abrupt: the barrier there is that of the mixed layer found, and not of the contact's own crystal and face, and the interface energy includes the heat of that reaction, as far as this thin cell and short search let it go", "the search could add or remove atoms at the chemical potentials given, as if from a reservoir, and the interface energy includes what that gained; had the two crystals been their only source, with pure elements left over, the same cells would give 0.86 J/m², or less if those elements reacted in turn", "the calculated gap is 0.2 to 0.4 eV narrower than the measured one"]}, "run_times": ["structure search with the learned potential PET-MAD, 4 runs (96 to 198 atoms): 517 to 884 s each on 16 vCPUs (AMD EPYC, Intel Xeon).", "r²SCAN relaxation in our DFT code, 3 runs (96 to 157 atoms): 107 to 705 s each on 16 vCPUs (AMD EPYC, Intel Xeon).", "r²SCAN single point in our DFT code (141 atoms): 837 s on 16 vCPUs (AMD EPYC).", "r²SCAN relaxation in our DFT code (198 atoms): 321 s on 60 vCPUs (AMD EPYC).", "r²SCAN single point in our DFT code, 2 runs (157 to 198 atoms): 188 to 189 s each on 60 vCPUs (AMD EPYC, Intel Xeon).", "r²SCAN single point in our DFT code (96 atoms): 153 s on 16 vCPUs (AMD EPYC)."]}